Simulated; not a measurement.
{"formula": "Fe2AlO2(BO3)", "space_group": "Pbam", "property": "Bader charges", "method": {"name": "r²SCAN+U (U = 2.5 eV on Fe), with Bader's analysis of the density", "program": "our DFT code", "known_error": "In our tests on over 100 crystals, our DFT code's and VASP's mean charges of an element differed by 0.01 e in the median, and by about 0.3 e at most, in perchlorates, where our DFT code's match a calculation with all the electrons."}, "notes": ["Sites are numbered by element in the order of the structure's list, and are given only where an element's atoms differ by 0.05 e or more.", "A Bader charge is not an oxidation state: in a salt it's usually smaller, and in an alloy it also counts how the atoms share the space.", "Our own script averages the atoms' charges, and gives any maximum of the density on a bond between two like atoms of a non-metal or metalloid to those atoms.", "The remaining notes are on the crystal's structure and ground state.", "In our tests on oxides, the gap in r²SCAN with a U missed measured ones by 0.5 eV on average, and was about as often too wide as too narrow.", "r²SCAN+U can choose the wrong magnetic order, or give one to a crystal that really has none."], "caution": "The crystal's structure or ground state is in some doubt; see the notes after the results.", "structure": {"cell": {"a": 9.604, "b": 12.112, "c": 2.927}, "sites": [["Fe", "2a", 0, 0, 0], ["Fe", "2d", 0, 0.5, 0.5], ["Fe", "4g", 0.0094, 0.2714, 0], ["Al", "4h", 0.2411, 0.8851, 0.5], ["B", "4h", 0.2427, 0.1362, 0.5], ["O", "4g", 0.1146, 0.8591, 0], ["O", "4g", 0.1332, 0.4138, 0], ["O", "4h", 0.115, 0.6376, 0.5], ["O", "4h", 0.1684, 0.0383, 0.5], ["O", "4h", 0.1748, 0.2364, 0.5]], "relaxed_in": "r²SCAN+U (U = 2.5 eV on Fe)", "starting_structure": "a calculated one from the Materials Project"}, "values": {"mean_charges_e": {"Fe": 1.46, "Al": 2.59, "B": 2.41, "O": -1.58}, "charges_of_unlike_sites_e": {"O1": -1.56, "O2": -1.58, "O3": -1.55, "O4": -1.62, "O5": -1.62}, "mean_basin_volumes_Å3": {"Fe": 9.3, "Al": 3.3, "B": 1.5, "O": 12.3}}, "ground_state": {"method": "r²SCAN+U", "program": "our DFT code", "energy_above_hull_meV_per_atom": 1, "magnetic_order": "ferrimagnetic", "kind_of_order_is_decided_in_this_method": false}, "notes_on_the_results": {"notes": ["The remaining notes are on the crystal's structure and ground state.", "The lowest calculated mixture of competing phases rests on the fitted energy of Fe, with which that metal's compounds are usually off by 0.1 eV for each of its atoms, and seldom by over 0.3. Alloys and other metal-rich compounds of Fe are left out in r²SCAN+U, and one of them might lower the mixture.", "The magnetic order is undecided, since the lowest states are too close to rank with confidence.", "In rougher runs, whose k-points may differ, another magnetic order lies only 2.2 meV per Fe above the one that is given, and has a gap in r²SCAN+U that is about 0.6 eV wider."]}, "run_times": {"this_property": ["Our DFT code, r²SCAN+U single point with Bader charges (36 atoms, 120 k-points, spin-polarised): 95 s on 16 vCPUs (AMD EPYC)."]}}